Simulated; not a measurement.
{"material": "amorphous Si₉₃Ca₇ oxide", "family": "silicate glasses and oxynitrides", "design": {"base": "Si", "second": "Ca", "second_percent": 7, "third": null, "third_percent": 0, "fourth": null, "fourth_percent": 0, "nitrogen": 0}, "nominal_atomic_percent": {"Ca": 2.39, "O": 65.87, "Si": 31.74}, "method": "One cell of this glass, which learned potentials quenched from the melt and DFT then relaxed. One cell's values scatter about the glass's. Springs kept the hot anions from pairing. So fast a quench leaves more disorder than a real glass has, and the composition may really crystallise or unmix. VASP then calculated the cells in r²SCAN+rVV10 at one k-point, without spin. A cell counts as relaxed if no force is over 0.15 eV/Å. A learned potential proposes how the ions follow a strain or a field, and directions in which it slides are pinned. That can leave one cell's modulus a fifth too high. The moduli are Voigt's averages, an upper bound. Neighbours are counted within 1.32 times the cation's usual distance to its three nearest anions, and their means are over the cations. The mean bond length averages each kind of bond's median. The formation energy is from the elements' crystals and molecules, whose runs had their own cutoff and k-meshes, with no correction. The electrons' responses are plain r²SCAN's. The spectrum is of independent electrons on a finer mesh, with the empty bands raised by HSE06's shift. Tauc's line is fitted where α is 30,000 to 200,000 per cm, and no gap is given where it ends well below the cells' lowest transitions. The index is at 633 nm, from ε∞ in a finite field, with that spectrum's dispersion.", "check_against_measurements": {"summary": "Against measurements on dense films and bulk glasses of oxides and oxynitrides, this method's mean error, and its root-mean-square error in a change, were: density 1% low and 5% (45 cases); Young's modulus 18% low and 21% (29 cases); index 1% high and 3% (34 cases); dielectric constant κ 3% low and 37% (76 cases); Tauc gap 13% low and 23% (31 cases, and 1 with no value). Over amorphous materials of all sorts, they were 1% high and 2% for 50 bond lengths, and 1% high and 13% for 53 coordination numbers. No formation energy or thermal conductivity was compared.", "properties": {"density": {"bar": "met", "least_change_taken_as_resolved": "12%"}, "Young's modulus": {"bar": "missed, with an error in a change of 21% (23% among films), against a bar of 11% and 64% for predicting no change", "least_change_taken_as_resolved": "26%"}, "refractive index": {"bar": "missed, with an error in a change of 4.1% among films, against a bar of 3.5% and 19% for predicting no change", "least_change_taken_as_resolved": "7%"}, "dielectric constant κ": {"bar": "missed, with an error in a change of 37% (45% among films), against a bar of 15% and 90% for predicting no change", "least_change_taken_as_resolved": "57%"}, "Tauc gap": {"bar": "missed, with an error in a change of 23%, against a bar of 9% and 39% for predicting no change", "least_change_taken_as_resolved": "26%"}, "mean bond length": {"bar": "missed, with an error in a change of 2.7% among films, against a bar of 2% and 22% for predicting no change", "least_change_taken_as_resolved": "4%"}, "mean coordination number": {"bar": "missed, with an error in a change of 13% (15% among films), against a bar of 10% and 69% for predicting no change", "least_change_taken_as_resolved": "17%"}}}, "atoms_in_the_cell": {"Ca": 2, "O": 66, "Si": 32}, "density_g_per_cm3": 2.473, "youngs_modulus_gpa": 83.018, "mean_coordination": 4.118, "mean_bond_length_angstrom": 1.694, "formation_energy_ev_per_atom": -2.993, "bulk_modulus_gpa": 50.057, "shear_modulus_gpa": 33.924, "failures": [], "structure_from_the_learned_potential": {"cubic_cell_side_angstrom": 11.112, "positions_angstrom": {"Ca": [[8.37, 4.307, 5.926], [0.138, 1.339, 0.237]], "O": [[5.582, 5.25, 8.708], [9.787, 8.649, 3.567], [0.692, 5.796, 9.284], [5.011, 7.605, 4.297], [3.099, 9.501, 8.817], [5.722, 0.632, 4.658], [7.616, 0.941, 2.759], [6.973, 1.166, 9.784], [4.546, 4.202, 11.065], [7.036, 7.622, 3.12], [10.073, 5.69, 1.155], [3.241, 9.586, 1.144], [9.75, 1.434, 9.313], [2.639, 6.85, 5.133], [8.837, 10.485, 10.371], [5.919, 6.198, 6.129], [10.198, 2.048, 2.684], [7.521, 6.737, 8.001], [1.221, 5.207, 6.767], [9.835, 5.493, 7.506], [9.722, 7.982, 8.287], [5.389, 8.173, 1.046], [11.025, 1.347, 6.878], [5.274, 10.519, 10.896], [3.928, 8.929, 6.315], [9.073, 5.918, 9.901], [5.241, 2.276, 6.767], [4.01, 2.68, 4.457], [5.531, 10.391, 2.468], [3.172, 2.758, 1.95], [8.679, 2.706, 7.311], [10.091, 3.611, 4.859], [2.714, 1.994, 6.945], [2.824, 9.214, 4.057], [0.358, 7.648, 6.236], [8.801, 1.669, 0.555], [1.634, 0.559, 8.611], [5.468, 3.871, 2.322], [0.032, 3.383, 8.348], [0.544, 10.52, 3.675], [3.671, 3.591, 8.643], [5.193, 1.83, 0.523], [8.018, 3.49, 2.433], [1.842, 7.826, 10.652], [9.612, 9.423, 6.069], [7.581, 6.652, 0.758], [10.081, 10.336, 1.534], [9.706, 8.093, 0.126], [1.835, 10.97, 5.873], [1.254, 10.227, 10.671], [5.098, 7.75, 8.268], [2.883, 0.569, 3.435], [6.6, 3.05, 4.638], [0.872, 8.693, 1.844], [6.968, 5.396, 4.01], [1.564, 5.556, 0.679], [7.629, 10.027, 4.326], [4.481, 1.196, 9.05], [3.28, 5.938, 9.778], [1.356, 2.491, 4.036], [2.515, 7.265, 7.684], [7.87, 7.606, 5.336], [0.507, 9.531, 8.05], [0.416, 4.411, 2.751], [7.686, 9.254, 1.254], [0.159, 3.392, 0.29]], "Si": [[8.494, 0.953, 10.226], [4.863, 9.707, 1.138], [9.073, 9.521, 0.515], [9.117, 6.563, 0.252], [1.832, 9.032, 0.59], [1.825, 6.236, 10.366], [4.311, 4.744, 9.563], [2.831, 2.191, 3.462], [9.019, 6.558, 8.442], [5.36, 2.125, 5.159], [1.619, 10.128, 9.05], [6.628, 11.007, 3.522], [4.564, 3.172, 1.181], [6.513, 6.916, 4.584], [8.655, 2.023, 2.157], [8.698, 8.902, 4.795], [0.264, 4.691, 1.175], [5.973, 6.489, 7.714], [6.887, 7.859, 1.585], [6.736, 3.989, 3.29], [10.594, 8.682, 7.129], [3.647, 8.125, 4.923], [5.451, 0.906, 10.321], [1.675, 6.713, 6.412], [4.031, 2.237, 7.859], [10.053, 2.243, 7.868], [2.042, 10.606, 4.302], [0.204, 4.923, 8.003], [10.872, 9.498, 2.723], [1.471, 0.966, 7.015], [3.687, 8.373, 7.811], [11.013, 3.186, 3.676]]}}, "structure_relaxed_by_dft": {"cubic_cell_side_angstrom": 11.096, "positions_angstrom": {"Ca": [[8.363, 4.333, 5.908], [0.134, 1.322, 0.212]], "O": [[5.577, 5.24, 8.695], [9.778, 8.637, 3.571], [0.688, 5.787, 9.264], [5.021, 7.615, 4.3], [3.101, 9.506, 8.814], [5.709, 0.634, 4.655], [7.598, 0.935, 2.746], [6.954, 1.163, 9.779], [4.54, 4.197, 11.048], [7.042, 7.617, 3.118], [10.059, 5.662, 1.155], [3.228, 9.568, 1.15], [9.723, 1.434, 9.277], [2.653, 6.84, 5.129], [8.836, 10.465, 10.343], [5.916, 6.185, 6.118], [10.189, 2.027, 2.695], [7.515, 6.73, 7.991], [1.234, 5.194, 6.751], [9.828, 5.485, 7.483], [9.718, 7.965, 8.28], [5.373, 8.144, 1.048], [10.993, 1.344, 6.85], [5.261, 10.488, 10.877], [3.922, 8.933, 6.309], [9.059, 5.894, 9.883], [5.237, 2.279, 6.766], [4.011, 2.691, 4.46], [5.519, 10.368, 2.469], [3.154, 2.772, 1.954], [8.647, 2.725, 7.288], [10.079, 3.613, 4.863], [2.703, 1.997, 6.928], [2.815, 9.203, 4.047], [0.361, 7.64, 6.23], [8.8, 1.656, 0.551], [1.616, 0.578, 8.603], [5.47, 3.849, 2.318], [0.028, 3.373, 8.326], [0.546, 10.522, 3.658], [3.652, 3.592, 8.629], [5.159, 1.814, 0.526], [8.024, 3.482, 2.425], [1.814, 7.822, 10.624], [9.602, 9.427, 6.071], [7.57, 6.628, 0.762], [10.063, 10.323, 1.53], [9.695, 8.07, 0.125], [1.828, 10.948, 5.869], [1.249, 10.224, 10.667], [5.096, 7.743, 8.261], [2.89, 0.578, 3.432], [6.605, 3.045, 4.631], [0.861, 8.67, 1.846], [6.963, 5.391, 3.997], [1.563, 5.543, 0.678], [7.617, 10.013, 4.328], [4.458, 1.191, 9.039], [3.277, 5.94, 9.765], [1.356, 2.483, 4.057], [2.512, 7.268, 7.678], [7.876, 7.588, 5.336], [0.507, 9.529, 8.048], [0.424, 4.382, 2.746], [7.67, 9.236, 1.24], [0.163, 3.372, 0.283]], "Si": [[8.48, 0.949, 10.201], [4.851, 9.682, 1.14], [9.061, 9.502, 0.508], [9.105, 6.538, 0.252], [1.821, 9.016, 0.594], [1.817, 6.23, 10.349], [4.301, 4.74, 9.549], [2.83, 2.201, 3.469], [9.012, 6.543, 8.428], [5.361, 2.128, 5.159], [1.618, 10.129, 9.045], [6.613, 10.987, 3.519], [4.551, 3.167, 1.181], [6.514, 6.91, 4.58], [8.65, 2.008, 2.153], [8.691, 8.895, 4.798], [0.268, 4.671, 1.172], [5.967, 6.478, 7.704], [6.875, 7.839, 1.582], [6.739, 3.982, 3.281], [10.585, 8.678, 7.124], [3.649, 8.125, 4.914], [5.431, 0.893, 10.306], [1.682, 6.706, 6.403], [4.018, 2.236, 7.849], [10.023, 2.244, 7.838], [2.042, 10.598, 4.294], [0.21, 4.91, 7.98], [10.855, 9.489, 2.722], [1.457, 0.972, 6.998], [3.686, 8.376, 7.807], [10.998, 3.169, 3.682]]}}, "run_times": ["melt and quench on the learned potential PET-MAD-S 1.6 (with VASP's single points, to correct its pressure), 6 runs (99 to 100 atoms): 4,187 to 6,461 s each on 4 vCPUs (AMD EPYC).", "r²SCAN+rVV10 relaxation in VASP, 6 runs (99 to 100 atoms): 210 to 3,032 s each on 16 vCPUs (AMD EPYC, Intel Xeon).", "r²SCAN response to a field in VASP, 4 runs (99 to 100 atoms): 1,229 to 2,000 s each on 16 vCPUs (AMD EPYC).", "r²SCAN+rVV10 force constants in VASP, 4 runs (99 to 100 atoms): 457 to 824 s each on 16 vCPUs (AMD EPYC, Intel Xeon).", "r²SCAN+rVV10 elastic constants in VASP, 6 runs (99 to 100 atoms): 604 to 883 s each on 16 vCPUs (AMD EPYC, Intel Xeon).", "HSE06 levels in VASP, 4 runs (99 to 100 atoms): 126 to 223 s each on 16 vCPUs (AMD EPYC).", "r²SCAN optical spectrum in VASP, 4 runs (99 to 100 atoms): 479 to 853 s each on 16 vCPUs (AMD EPYC, Intel Xeon).", "r²SCAN response to a field in VASP (again, by damped steps, as the Born charges had missed their sum rule), 2 runs (99 to 100 atoms): 2,110 to 2,355 s each on 16 vCPUs (AMD EPYC)."]}